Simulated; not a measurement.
{"formula": "Lu2O3", "space_group": "Ia-3", "property": "self-trapping of a carrier as a small polaron", "of": {"carrier": "hole"}, "method": {"name": "r²SCAN supercell at one k-point, searched from several distortions in PBEsol, with the carrier's self-interaction avoided by taking its energy from an orbital of the distorted, neutral cell and its forces from a run with a twentieth of it, and corrected for the cell's size", "program": "VASP 6.6.1, with our DFT code for the permittivities, and pydefect 0.10.1 for the correction", "known_error": "In 34 cases in oxides and halides, of which only three were free holes, it agreed with measurement on whether a carrier traps itself."}, "notes": ["The remaining notes are on the crystal's structure and ground state.", "The gap in r²SCAN is typically 20 to 30% too narrow, by our tests."], "caution": "The crystal's structure or ground state is in some doubt; see the notes after the results.", "values": {"trapping_energy_eV": null}, "structure": {"cell": {"a": 10.359}, "sites": [["Lu", "8a", 0, 0, 0], ["Lu", "24d", 0.2831, 0, 0.25], ["O", "48e", 0.0975, 0.1417, 0.6299]], "relaxed_in": "r²SCAN", "starting_structure": "a calculated one from the Materials Project"}, "ground_state": {"method": "r²SCAN", "program": "our DFT code", "energy_above_hull_meV_per_atom": 0, "magnetic_order": "none"}, "notes_on_the_results": {"notes": ["The supercell has 80 atoms, and its images lie 10.4 Å apart. In that cell, at one mean-value k-point, away from Γ, VASP relaxed five starting distortions with PBEsol, and then with r²SCAN the four lowest that stayed localised. In r²SCAN, at that k-point, the undistorted cell's highest filled orbital is 63% on O and 37% on Lu, counting only what lies within spheres about the atoms. The hole's level is the energy of the highest filled orbital of the distorted, neutral cell.", "Self-trapping energy: not settled, since r²SCAN puts Lu's 4f levels so high that they make much of the valence-band top, from which the hole's energy is counted.", "In the lowest state whose relaxation finished in r²SCAN, the hole traps itself and gains 0.20 eV over a free one at the valence-band top, and its level lies 0.68 eV above that edge. In this small cell the hole is on the verge of spreading out, so these numbers are for the lowest-energy structure in which it stayed localised. The true polaron may be a little wider, with a slightly different energy, and its level's depth is less certain than usual. These numbers, and the structure below, are only for information and may be wrong.", "16% of its orbital is on one O, with 12% on another O and 15% in all on two Lu nearby. The first O's 4 bonds to Lu, of 2.19 to 2.29 Å, lengthen by between 0.01 and 0.04 Å.", "These energies already include pydefect's correction for the cell's small size, mostly for the ions' polarisation beyond it. It lowers the hole's energy by 0.32 eV and deepens its level by 0.60 eV, but those parts depend on the supercell. The correction uses a high-frequency permittivity of 3.9, and a static permittivity of 12.6.", "The remaining notes are on the crystal's structure and ground state.", "Only estimates put some other structures of this formula higher, so one may still be lower. They rest partly on a stored DFT result in our DFT code's r²SCAN+rVV10, shifted by a fit to the scale of our DFT code's r²SCAN, and partly on a structure that a learned potential relaxed, and DFT didn't."]}, "run_times": {"this_property": ["Our DFT code, r²SCAN single point (40 atoms, 3×3×3 k-mesh): 17 s on 4 vCPUs (AMD EPYC).", "Our DFT code, r²SCAN DFPT Γ-point phonons, permittivity and Born charges with their ground state (40 atoms, 3×3×3 k-mesh, further k-points of its own for the field's response): 3.4 min on 16 vCPUs (AMD EPYC).", "pydefect, finite-size charge corrections, 9 runs: 3 to 6 s each on 4 vCPUs, summing to 38 s."]}}